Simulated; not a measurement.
{"formula": "C15H10N4O2", "space_group": "P-1", "property": "electric field gradients and quadrupole couplings", "method": {"name": "r²SCAN+rVV10", "program": "dft", "known_error": "In our tests on 74 crystals, 83 quadrupole couplings of various elements lay typically 10% from the measured ones, and within 25% four times in five, though small ones can be far off."}, "notes": ["The gradients are for atoms at rest. Vzz is the tensor's principal value of largest size. A coupling is the size of eQVzz/h, for the isotope's tabulated quadrupole moment Q (Stone, IAEA, INDC(NDS)-0833, 2021). A site's number counts its element's sites in the structure's order.", "Our tests had no ²H, and no ¹⁴N in a molecule. Where water or a CH₃, NH₃ or NH₄ group turns, a measured coupling is an average, and can be far smaller.", "The remaining notes are on the crystal's structure and ground state.", "In a crystal of molecules, the gap in r²SCAN+rVV10 was typically 35 to 45% narrower than by G₀W₀ in our tests."], "caution": "Some of these results are doubtful; see the notes after them.", "structure": {"cell": {"a": 5.619, "b": 8.001, "c": 13.276, "alpha": 74.92, "beta": 88.02, "gamma": 91.05}, "sites": [["C", "2i", 0.0299, 0.1594, 0.063], ["C", "2i", 0.0488, 0.6218, 0.094], ["C", "2i", 0.0767, 0.5404, 0.6999], ["C", "2i", 0.1291, 0.4136, 0.2524], ["C", "2i", 0.1611, 0.3321, 0.8603], ["C", "2i", 0.1947, 0.4941, 0.1496], ["C", "2i", 0.2211, 0.4144, 0.7559], ["C", "2i", 0.2473, 0.0175, 0.6222], ["C", "2i", 0.2547, 0.1563, 0.5337], ["C", "2i", 0.274, 0.823, 0.8483], ["C", "2i", 0.3125, 0.1982, 0.9194], ["C", "2i", 0.3604, 0.7536, 0.4222], ["C", "2i", 0.364, 0.8927, 0.3339], ["C", "2i", 0.4382, -0.0043, 0.6873], ["C", "2i", 0.4495, 0.2715, 0.5114], ["H", "2i", 0.1243, 0.6047, 0.6191], ["H", "2i", 0.0953, 0.9286, 0.6413], ["H", "2i", 0.1059, 0.1737, 0.4825], ["H", "2i", 0.2411, 0.3132, 0.2957], ["H", "2i", 0.2083, 0.6639, 0.4378], ["H", "2i", 0.2185, 0.9139, 0.2809], ["H", "2i", 0.335, 0.0165, 0.0617], ["H", "2i", 0.355, 0.4607, 0.1122], ["H", "2i", 0.3814, 0.3757, 0.7213], ["H", "2i", 0.4531, 0.3803, 0.4426], ["O", "2i", 0.4479, 0.8538, 0.7739], ["O", "2i", 0.4998, 0.155, 0.883], ["N", "2i", 0.0725, 0.9148, 0.8446], ["N", "2i", 0.1029, 0.7112, 0.9917], ["N", "2i", 0.2342, 0.1174, 0.0198], ["N", "2i", 0.305, 0.6979, 0.9338]], "relaxed_in": "r²SCAN+rVV10", "starting_structure": "a measured one from the Crystallography Open Database"}, "values": {"sites": {"C1": {"Vzz_1e21_V_per_m2": -1.22, "asymmetry": 0.17}, "C2": {"Vzz_1e21_V_per_m2": -3.09, "asymmetry": 0.04}, "C3": {"Vzz_1e21_V_per_m2": 2.6, "asymmetry": 0.16}, "C4": {"Vzz_1e21_V_per_m2": 3.47, "asymmetry": 0.04}, "C5": {"Vzz_1e21_V_per_m2": 1.42, "asymmetry": 0.8}, "C6": {"Vzz_1e21_V_per_m2": 2.54, "asymmetry": 0.43}, "C7": {"Vzz_1e21_V_per_m2": 3.44, "asymmetry": 0.2}, "C8": {"Vzz_1e21_V_per_m2": 2.51, "asymmetry": 0.19}, "C9": {"Vzz_1e21_V_per_m2": 2.79, "asymmetry": 0.17}, "C10": {"Vzz_1e21_V_per_m2": -1.57, "asymmetry": 0.45}, "C11": {"Vzz_1e21_V_per_m2": 3.02, "asymmetry": 0.85}, "C12": {"Vzz_1e21_V_per_m2": 2.79, "asymmetry": 0.15}, "C13": {"Vzz_1e21_V_per_m2": 2.79, "asymmetry": 0.21}, "C14": {"Vzz_1e21_V_per_m2": -3.88, "asymmetry": 0.74}, "C15": {"Vzz_1e21_V_per_m2": 2.67, "asymmetry": 0.16}, "H1": {"Vzz_1e21_V_per_m2": 2.91, "asymmetry": 0.08, "isotope": "2H", "quadrupole_coupling_size_MHz": 0.201, "highest_NQR_line_MHz": 0.155}, "H2": {"Vzz_1e21_V_per_m2": 2.93, "asymmetry": 0.07, "isotope": "2H", "quadrupole_coupling_size_MHz": 0.202, "highest_NQR_line_MHz": 0.155}, "H3": {"Vzz_1e21_V_per_m2": 2.92, "asymmetry": 0.06, "isotope": "2H", "quadrupole_coupling_size_MHz": 0.202, "highest_NQR_line_MHz": 0.155}, "H4": {"Vzz_1e21_V_per_m2": 2.86, "asymmetry": 0.05, "isotope": "2H", "quadrupole_coupling_size_MHz": 0.197, "highest_NQR_line_MHz": 0.15}, "H5": {"Vzz_1e21_V_per_m2": 2.88, "asymmetry": 0.06, "isotope": "2H", "quadrupole_coupling_size_MHz": 0.199, "highest_NQR_line_MHz": 0.152}, "H6": {"Vzz_1e21_V_per_m2": 2.76, "asymmetry": 0.06, "isotope": "2H", "quadrupole_coupling_size_MHz": 0.191, "highest_NQR_line_MHz": 0.146}, "H7": {"Vzz_1e21_V_per_m2": 2.34, "asymmetry": 0.21, "isotope": "2H", "quadrupole_coupling_size_MHz": 0.162, "highest_NQR_line_MHz": 0.13}, "H8": {"Vzz_1e21_V_per_m2": 2.73, "asymmetry": 0.06, "isotope": "2H", "quadrupole_coupling_size_MHz": 0.189, "highest_NQR_line_MHz": 0.145}, "H9": {"Vzz_1e21_V_per_m2": 2.83, "asymmetry": 0.05, "isotope": "2H", "quadrupole_coupling_size_MHz": 0.195, "highest_NQR_line_MHz": 0.149}, "H10": {"Vzz_1e21_V_per_m2": 2.89, "asymmetry": 0.07, "isotope": "2H", "quadrupole_coupling_size_MHz": 0.2, "highest_NQR_line_MHz": 0.153}, "O1": {"Vzz_1e21_V_per_m2": 17.7, "asymmetry": 0.65, "isotope": "17O", "quadrupole_coupling_size_MHz": 11.0, "highest_NQR_line_MHz": 3.08}, "O2": {"Vzz_1e21_V_per_m2": -13.5, "asymmetry": 0.51, "isotope": "17O", "quadrupole_coupling_size_MHz": 8.35, "highest_NQR_line_MHz": 2.4}, "N1": {"Vzz_1e21_V_per_m2": -6.37, "asymmetry": 0.8, "Vzz_axis": "at 50° to its shortest bond (to C)", "isotope": "14N", "quadrupole_coupling_size_MHz": 3.15, "highest_NQR_line_MHz": 3.0}, "N2": {"Vzz_1e21_V_per_m2": -7.31, "asymmetry": 0.49, "Vzz_axis": "at 88° to its shortest bond (to C)", "isotope": "14N", "quadrupole_coupling_size_MHz": 3.61, "highest_NQR_line_MHz": 3.15}, "N3": {"Vzz_1e21_V_per_m2": -5.9, "asymmetry": 0.66, "Vzz_axis": "at 89° to the line to its nearest atom, an H", "isotope": "14N", "quadrupole_coupling_size_MHz": 2.91, "highest_NQR_line_MHz": 2.67}, "N4": {"Vzz_1e21_V_per_m2": 9.89, "asymmetry": 0.38, "Vzz_axis": "at 58° to its shortest bond (to C)", "isotope": "14N", "quadrupole_coupling_size_MHz": 4.89, "highest_NQR_line_MHz": 4.13}}}, "ground_state": {"method": "r²SCAN+rVV10", "program": "dft", "energy_above_hull_meV_per_atom": 234, "magnetic_order": "none"}, "notes_on_the_results": {"notes": ["By Löwdin's projections, N1's p orbital along the axis of Vzz holds 1.56 electrons, and the two across it 1.21 each on average; N2's p orbital along the axis of Vzz holds 1.49 electrons, and the two across it 1.14 each on average; N4's p orbital along the axis of Vzz holds 0.95 electrons, and the two across it 1.44 each on average. These counts move charge from anions to cations, so they compare only between sites with like neighbours, and to about 0.03 electron. In our tests such counts followed large changes of a gradient, but not always those of about 10%.", "Where the asymmetry is near 1, Vzz's sign and axis say little.", "The remaining notes are on the crystal's structure and ground state.", "Its volume ends 7% smaller than in the measured structure from which it began. The calculation leaves out thermal and zero-point expansion."]}, "run_times": {"this_property": ["r²SCAN+rVV10 single point with electric field gradients (62 atoms, 80 k-points): 38 s on 16 vCPUs (Intel Xeon).", "r²SCAN+rVV10 single point (62 atoms, 80 k-points): 39 s on 16 vCPUs (AMD EPYC).", "Together these used 21 vCPU-minutes."]}}